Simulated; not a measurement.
{"formula": "AgZr4Se8", "space_group": "R-3m", "property": "electric field gradients and quadrupole couplings", "method": {"name": "r²SCAN+rVV10", "program": "dft", "known_error": "In our tests on 74 crystals, 83 quadrupole couplings of various elements lay typically 10% from the measured ones, and within 25% four times in five, though small ones can be far off."}, "notes": ["The gradients are for atoms at rest. Vzz is the tensor's principal value of largest size. A coupling is the size of eQVzz/h, for the isotope's tabulated quadrupole moment Q (Stone, IAEA, INDC(NDS)-0833, 2021). A site's number counts its element's sites in the structure's order."], "caution": "Some of these results are doubtful; see the notes after them.", "values": {"sites": {"Ag": {"Vzz_1e21_V_per_m2": -1.25, "asymmetry": 0.0}, "Zr1": {"Vzz_1e21_V_per_m2": -2.54, "asymmetry": 0.0, "Vzz_axis": "along c", "isotope": "91Zr", "quadrupole_coupling_size_MHz": 10.8, "highest_NQR_line_MHz": 3.24}, "Zr2": {"Vzz_1e21_V_per_m2": -2.87, "asymmetry": 0.39, "Vzz_axis": "at 36° to its shortest bond (to Se)", "isotope": "91Zr", "quadrupole_coupling_size_MHz": 12.2, "highest_NQR_line_MHz": 3.56}, "Se1": {"Vzz_1e21_V_per_m2": -0.44, "asymmetry": 0.0}, "Se2": {"Vzz_1e21_V_per_m2": 4.31, "asymmetry": 0.15}}}, "structure": {"cell": {"a": 7.566, "c": 19.961}, "sites": [["Ag", "3a", 0, 0, 0], ["Zr", "3b", 0, 0, 0.5], ["Zr", "9d", 0.5, 0, 0.5], ["Se", "6c", 0, 0, 0.2461], ["Se", "18h", 0.1649, 0.8351, 0.5799]], "relaxed_in": "r²SCAN+rVV10", "starting_structure": "a calculated one from the Alexandria database"}, "ground_state": {"method": "r²SCAN+rVV10", "program": "dft", "energy_above_hull_meV_per_atom": 65, "magnetic_order": "none"}, "notes_on_the_results": {"notes": ["At Ag, Se1 and Se2, a coarser mesh of k-points may change the gradient by up to a quarter, or by 0.04 × 10²¹ V/m² where it is small.", "The remaining notes are on the crystal's structure and ground state.", "The ground state's Fermi level lies about 0.4 eV above a gap of about 0.4 eV, with 1 electron between them for every 13 atoms."]}, "run_times": {"this_property": ["r²SCAN+rVV10 single point with electric field gradients, 2 runs (13 atoms): 12 s (9×9×9 k-mesh) and 19 s (320 k-points) on 16 vCPUs."]}}